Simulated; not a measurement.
{"formula": "Mn4RhPd3", "space_group": "Pmmm", "property": "magnetocrystalline anisotropy and orbital moments", "method": {"name": "r²SCAN with spin–orbit coupling, in the projected form, by second variation, summed by tetrahedra", "program": "dft", "known_error": "On 20 ferromagnetic metals in our tests, given their measured structures and orders, it had the measured easy direction for 16 and the anisotropy constant within a factor of two for 10, but another order can reverse its sign. r²SCAN has no unique form for spins that can tilt. On 60 random magnets with small cells, in the DFT code but with smearing, older PAW data and coarser k-meshes, the spin–orbit part in its multicollinear form, which we trust less, differed from the projected form's by a median of 21%, and had the other sign for 6. In the projected form, second variation came within 10% of self-consistent runs for 56 of the 58 of those that had both."}, "notes": ["The remaining notes are on the crystal's structure and ground state.", "r²SCAN can give a metal moments that are too large, or that the real one lacks, and can choose the wrong order.", "r²SCAN's large moments on Mn made several metals' volumes over 5% too large in our tests."], "values": {"anisotropy_constant_MJ_per_m3": 1.06, "anisotropy_energy_meV_per_magnetic_atom": 0.19, "easy_axis": "c", "hard_axis": "b", "direction_is_clear_of_the_k_point_error": true, "orbital_moments_μB": {"spins along c": {"Mn1": 0.014, "Mn2": 0.01}, "spins along a": {"Mn1": 0.014, "Mn2": 0.01}}}, "structure": {"cell": {"a": 2.849, "b": 3.571, "c": 11.421}, "sites": [["Mn", "2q", 0, 0, 0.119], ["Mn", "2q", 0, 0, 0.3731], ["Rh", "1f", 0.5, 0.5, 0], ["Pd", "1h", 0.5, 0.5, 0.5], ["Pd", "2t", 0.5, 0.5, 0.2494]], "relaxed_in": "r²SCAN", "starting_structure": "a calculated one from the Alexandria database"}, "ground_state": {"method": "r²SCAN", "program": "dft", "energy_above_hull_meV_per_atom": 6, "magnetic_order": "antiferromagnetic"}, "notes_on_the_results": {"notes": ["In the calculated order, spins are opposed in all of the Mn1–Mn1 pairs at 2.72 Å and in all at 2.85 Å. An element's sites are numbered as they come in the structure. The real crystal's pattern can be another.", "Spin–orbit coupling is added to the collinear state by second variation. In r²SCAN the spin moments within atomic spheres are Mn1 ±4.01, Mn2 ±4.12 μB.", "The easiest direction is c. Spins along a cost 0.192 meV per magnetic atom more, and along b, the hardest, 0.397. The barrier between the first two is K = 1.06 MJ/m³, to within about 0.06 from the k-points and how they are summed.", "In meV per magnetic atom, the energy along a less that along c is made of +0.170 from spin–orbit coupling in second variation with smearing, +0.021 from removing the smearing and +0.001 from the dipolar fields between the atoms (without a sample's shape). Half the change in each element's spin–orbit energy is Mn +0.006, Rh +0.121, Pd +0.028. That splits what two elements cause together equally between them, and would add up to the first part if second order were exact.", "Orbital moments are means over a site's atoms, projected on orthogonalised (Löwdin) atomic orbitals, in second variation, and positive where parallel to the atom's spin.", "The dipolar part is summed over the spin density of the run without spin–orbit coupling. It leaves out each atom's field on itself, taking an atom to be all the points that lie nearest to it.", "In its projected form, r²SCAN sees the spin density only along the direction that is being tested, so a tilt of the spins away from that direction has no exchange field.", "The finest k-mesh has 5,832 points. The directions' energies are summed on it by tetrahedra, which have no smearing but converge more slowly with the k-mesh. The density, the spin and orbital moments and the elements' shares have a Gaussian smearing of 0.1 eV. The PAW data and the cutoff, of 528 eV, are the defaults of the DFT code.", "The anisotropy is for 0 K, and includes the dipolar energy. We haven't tested the orbital moments against measurements. The anisotropy belongs to the distorted crystal, and can be quite different in space group P4/mmm, with which the relaxation began.", "The remaining notes are on the crystal's structure and ground state.", "The crystal's relaxation began in space group P4/mmm with 8 atoms in the primitive cell, and didn't keep that symmetry.", "The crystal lies 6 meV per atom above another structure of this formula, one from our own calculations in space group P4/mmm."]}, "run_times": {"this_property": ["r²SCAN single point (16 atoms, 216 k-points, spin-polarised): 72 s on 8 vCPUs (Intel Xeon).", "NumPy and SciPy, dipolar sum over the spin density: 10 s on 8 vCPUs (Intel Xeon).", "r²SCAN single point with force-theorem magnetic anisotropy, continued from the converged state, 2 runs (16 atoms, 216 k-points, spin-polarised): 10 min (1,728-point k-mesh for the non-self-consistent bands) and 19 min (5,832-point k-mesh for the non-self-consistent bands) on 8 vCPUs (Intel Xeon).", "Together these used 4.1 vCPU-hours."]}}